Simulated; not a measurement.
{"formula": "SrSe", "space_group": "Fm-3m", "property": "the elastic constants, and the bulk, shear and Young's moduli", "method": {"name": "small strains, starting from the crystal as relaxed in MS2", "program": "VASP 6.6.1", "run_in": "MS2", "as_run": ["VASP strained the relaxed crystal, in MS2."], "in_general": "The cell is strained slightly along each independent direction, its atoms are relaxed, and the elastic constants are read from the stresses, in the ground state's own method and magnetic order. The moduli are Hill's means for a dense polycrystal at 0 K. They say how a perfect crystal gives at first, and nothing of when it yields or breaks. Our DFT code, VASP or ABINIT gives the forces and stresses, and our own scripts fit the constants to them. Outside our DFT code they also relax the atoms, and they correct VASP's stress for its cutoff."}, "notes": ["VASP strained the relaxed crystal, in MS2."], "structure": {"cell": {"a": 6.256}, "sites": [["Sr", "4a", 0, 0, 0], ["Se", "4b", 0.5, 0.5, 0.5]], "relaxed_in": "MS2", "starting_structure": "a measured one from the Crystallography Open Database"}, "values": {"bulk_modulus_in_GPa": 46, "shear_modulus_in_GPa": 30, "Young's_modulus_in_GPa": 74}, "notes_on_the_results": {"notes": ["Elastic constants in GPa (atoms relaxed under strains of about 1%): C₁₁ = 107, C₁₂ = 15.2, C₄₄ = 22.6.", "A polycrystal, by Hill's mean: bulk modulus 45.8 GPa, shear modulus 30.2 GPa, Young's modulus 74.2 GPa, Poisson's ratio 0.23."]}, "run_times": {"this_calculation": ["The learned potential PET-OMat, finite-difference Hessian to precondition DFT's relaxation, 2 runs (2 atoms): 1 s each on 4 vCPUs (Intel Xeon).", "VASP, MS2 relaxation in a fixed cell for the elastic constants, 2 runs (2 atoms, 7×7×7 k-mesh, 1 step): 30 to 35 s each on 4 vCPUs (Intel Xeon).", "Together these used 4.5 vCPU-minutes."]}}